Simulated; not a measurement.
{"formula": "ZnInSn", "space_group": "P-1", "property": "optical response and colour of a metal", "method": {"name": "r²SCAN", "program": "dft", "known_error": "In our tests on 21 metals, its reflectance near 633 nm missed the measured one by 4 percentage points in the median, but by 19 to 28 in copper, TiN and AuAl₂, and in an earlier test by 38 in VN."}, "notes": ["The spectrum is that of independent particles, without local fields or spin–orbit coupling. The free electrons' damping isn't calculated, but taken as 0.1 eV. The transitions between bands are smeared by 0.1 eV, and their lifetimes, which would smooth peaks and dips, are left out.", "A reflectance is a flat surface's at normal incidence, and the colour is that of its mirror reflection in daylight. They and ε are means over polarisations. The film is free-standing and has that mean ε, and the sunlight is AM1.5G. The sphere is far smaller than the wavelength, and a value for a range is a mean over photon energy.", "The lowest plasmon is taken as the first energy at which ε₁ rises through zero with an ε₂ under 2, or under 5 if that zero is sharp. The strongest peak of energy loss can lie far higher. Over 8 eV ε₁ often grazes zero, so the plasmon can be many eV wide, and another zero could have counted. Its energy hasn't been tested against measurement.", "The remaining notes are on the crystal's structure and ground state.", "The crystal's structure is within 0.1 Å of space group C2/m.", "r²SCAN puts grey tin, the reference for Sn, about 0.1 eV per atom too far below white tin, the metal (against the real difference in Mehl et al., arXiv:2010.07168). So a metal's formation energy can be about 0.1 eV too high for each Sn atom, as our fit to measured intermetallics also finds, with a wide scatter. That changes its energy above the hull only where elemental Sn is a competing phase."], "values": {"unscreened_plasma_energy_of_free_electrons_eV": 8.02, "least_unscreened_plasma_energy_over_polarisations_eV": 7.42, "polarisation_of_plasmon_and_onset": "in the direction in which the crystal conducts best", "lowest_plasmon_eV": 12.27, "interband_onset_eV": null, "reflectance_percent": {"450 nm": 85, "550 nm": 84, "633 nm": 85, "650 nm": 85}, "permittivity_at_633_nm": {"ε1": -39, "ε2": 25}, "interband_ε2": {"0.5 eV": 137, "0.75 eV": 106, "1 eV": 72, "1.25 eV": 54, "1.5 eV": 43, "2 eV": 23, "3 eV": 7.8, "5 eV": 1.6}, "plasmonic_quality_−ε1/ε2_at_633_nm": 1.6, "colour_CIELAB": {"L*": 94, "a*": 1, "b*": 0, "C*": 1}, "sunlight_absorbed_by_an_opaque_piece_percent": 15, "daylight_through_a_10_nm_film_percent": 12, "width_of_hyperbolic_range_eV": 0.0, "absorption_of_a_small_sphere_in_water_um2_per_um3": {"400 to 700 nm": 5.0, "700 to 1350 nm": 1.5}, "mean_interband_ε2_from_800_to_2500_nm": 78}, "structure": {"cell": {"a": 4.168, "b": 5.587, "c": 6.587, "alpha": 73.06, "beta": 71.44, "gamma": 89.75}, "sites": [["Zn", "2i", 0.2237, 0.3526, 0.0551], ["In", "2i", 0.4445, 0.7177, 0.6088], ["Sn", "2i", 0.147, 0.8242, 0.2026]], "relaxed_in": "r²SCAN", "starting_structure": "a calculated one from the Alexandria database"}, "ground_state": {"method": "r²SCAN", "program": "dft", "energy_above_hull_meV_per_atom": 108, "magnetic_order": "none"}, "notes_on_the_results": {"notes": ["The free electrons' plasma energy is 8.02 eV (8.7 along b, 7.9 along a and 7.4 perpendicular to the ab plane). The plasmon is given for light polarised in the direction in which the crystal conducts best. With the transitions between bands, the lowest plasmon lies at 12.27 eV, where that polarisation's ε₁ rises through zero and ε₂, with the free electrons' part, is 0.24.", "For light polarised in the direction in which the crystal conducts best, the ε₂ of the transitions between bands is already over 1 at 0.3 eV, the lowest energy that is looked at, so no onset is given. A clear window, in which it stays under 1 just above the plasmon, is looked for only where the plasmon lies under 5 eV.", "At 633 nm, depending on the polarisation, the reflectance runs from 82 to 88%, a contrast of 6 points.", "The absorption of a small sphere of it in water has no strong, clear peak between 0.5 and 5 eV, but rises to 76 μm² per μm³ by 5 eV. The sphere's plasmon needs ε₁ near −3.5 and a small ε₂."]}, "run_times": {"this_property": ["r²SCAN single point with independent-particle optics (6 atoms, 432 k-points, 216-point k-mesh for the optics, 81 bands, k·p interpolation between the k-points): 44 s on 16 vCPUs (AMD EPYC)."]}}